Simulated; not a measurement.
{"formula": "Sr2CuO2IBr", "space_group": "I4mm", "property": "refractive index and optical absorption", "method": {"name": "r²SCAN+rVV10 by independent particles, moved to HSE06's gap, without excitons, local fields, phonons or spin–orbit coupling", "program": "dft", "known_error": "We have no test on magnets, and in our tests on 54 other crystals with direct gaps over 1.2 eV, it missed the refractive index measured below the gap by 3% on average."}, "notes": ["The onsets share the error of HSE06's gap. In our tests on nine magnetic oxides of copper, HSE06's gap was always wider than the measured one, by 1.4 eV on average.", "The remaining notes are on the crystal's structure and ground state.", "Without a U, the gap in r²SCAN+rVV10 of a compound with moments on an open d shell can be several times too narrow.", "r²SCAN+rVV10 can choose the wrong magnetic order, or give one to a crystal that really has none."], "caution": "Some of these results are doubtful; see the notes after them.", "structure": {"cell": {"a": 3.993, "c": 18.622}, "sites": [["Sr", "2a", 0, 0, 0], ["Sr", "2a", 0, 0, 0.178], ["Cu", "2a", 0, 0, 0.5878], ["O", "4b", 0, 0.5, 0.0878], ["I", "2a", 0, 0, 0.4049], ["Br", "2a", 0, 0, 0.751]], "relaxed_in": "r²SCAN+rVV10", "starting_structure": "a calculated one from the Open Quantum Materials Database"}, "values": {"refractive_index_at_long_wavelengths": 2.11, "electronic_permittivity": 4.47, "refractive_index_at_589_nm": 2.32, "refractive_index_at_589_nm_by_polarisation": {"across c": 2.47, "along c": 1.99}, "birefringence_at_long_wavelengths": 0.247, "birefringence_at_589_nm": 0.48, "abbe_number": null, "onset_of_direct_absorption_at_1_per_μm_eV": 2.57, "onset_above_band_gap_eV": 0.07, "onset_of_direct_absorption_at_10_per_μm_eV": 2.72, "direct_absorption_at_589_nm_per_μm": 0, "efficiency_of_an_ideal_solar_cell_0.5_μm_thick_by_direct_absorption_percent": 11.1}, "ground_state": {"method": "r²SCAN+rVV10", "program": "dft", "energy_above_hull_meV_per_atom": 3, "magnetic_order": "antiferromagnetic"}, "notes_on_the_results": {"notes": ["Every transition is moved up by 1.49 eV, which makes the least direct gap 2.50 eV, as in HSE06. That is also its band gap.", "The transition across r²SCAN+rVV10's least direct gap is forbidden or nearly so: its Kane energy 2|p|²/m is under 0.01 eV. The first transition at that point whose mean Kane energy is 1 eV or more lies 2.95 eV higher.", "Some polarisation reaches 1 per μm at 2.56 eV, and at 3.28 eV all of them do, a spread of 0.72 eV. By axis, it is first reached at 2.56 eV across c and 3.28 eV along c.", "Up to 9 eV, the mean ε₂, smoothed by 0.1 eV, has peaks of 6.2 at 2.8 eV, 2.1 at 3.5 eV, 0.83 at 4.4 eV and 0.64 at 5.6 eV.", "The mean index rises by 0.4782 from 656 to 486 nm, for an Abbe number of 2.8, which doesn't count, since the crystal absorbs at or near those wavelengths.", "Sunlight (AM1.5G) offers 6.2 mA/cm² above the band gap of 2.50 eV, of which a film 500 nm thick on a mirror, with no reflection at its front, absorbs 5.5. With only the radiative loss of a perfect absorber with that gap, a film's efficiency would be 11.1%. That is as uncertain as the absorption near the edge.", "The shift exceeds the gap that it corrects, so the strength of the absorption near the edge is uncertain. Where that absorption is strong, the index is uncertain too, even at long wavelengths. In a magnet one shift for all transitions is crude, and those within an ion's own shell, which colour many such crystals, are missing. Local fields would lower the index and the absorption most for light polarised perpendicular to its layers. In our tests on four layered semiconductors, that index less the one within the layers was 0.2 to 0.6 too high, so a large birefringence may be half the real one, and a small one many times too small or of the wrong sign. If p, d or f levels of I form a band edge, spin–orbit coupling mixes them, which can brighten a weak or forbidden transition, though not one that parity forbids, and can shrink the spread between polarisations."]}, "run_times": {"this_property": ["HSE06 single point with band energies (14 atoms, 24 k-points, bands at 5 k-points, spin-polarised): 91 s on 16 vCPUs (Intel Xeon).", "r²SCAN+rVV10 single point with independent-particle optics (14 atoms, 128 k-points, 32-point k-mesh for the optics, 152 bands, k·p interpolation between the k-points, spin-polarised): 95 s on 16 vCPUs (Intel Xeon).", "r²SCAN+rVV10 single point with independent-particle optics (14 atoms, 128 k-points, 1 k-point for the optics, 41 empty bands, spin-polarised): 35 s on 16 vCPUs (AMD EPYC).", "Together these used 59 vCPU-minutes."]}}